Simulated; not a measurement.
{"formula": "Mg3InGa4", "space_group": "Pmma", "property": "orbital make-up of the electronic states", "method": {"name": "r²SCAN, with Löwdin's projections of the states", "program": "our DFT code", "known_error": "In our tests on 61 crystals, our DFT code and VASP agreed within 0.05 eV on a centre and 1 point on a share nine times in ten, but another choice of orbitals often changes a share by 10 to 60% of itself, and typically moves a centre by 0.1 eV, or by 0.3 for an early metal's d and 0.7 for a metal's p."}, "notes": ["Our DFT code projects the states on free atoms' orbitals, made orthogonal by Löwdin's method, and our own script averages over energy, so counts and shares are approximate.", "A shell's centre is the mean energy of the middle 80% of its filled states, over all its element's atoms, and its marks are the means around their 10% and 90% points. Its count includes its share of the bonds, so a formally empty shell has one too.", "Energies are from the Fermi level, and states are counted down to −17 eV. A shell may have gaps between its marks, so its centre is a mean and needn't be a level. Weight in a distant band can pull a mark far out, and the centre too.", "Densities of states are of both spins, and are converged to about 5%, except beside narrow peaks and in dips. Those at the Fermi level are averaged over about 0.1 eV, so beside a steep edge they take in its tail.", "The rest of the states lies in shells that aren't named, such as most elements' outer s, or in no orbital, as between the atoms. Most metals' empty p shells aren't projected on, so their neighbours' counts and shares take in part of that weight.", "These states are calculated without spin–orbit coupling, which would split In 5p."], "values": {"filled_shells": {"In 5s": {"electrons_per_atom": 1.2, "centre_eV": -5.07, "lower_mark_eV": -9.4, "upper_mark_eV": -0.6}, "In 5p": {"electrons_per_atom": 2.1, "centre_eV": -4.39, "lower_mark_eV": -8.5, "upper_mark_eV": -1.0}, "Ga 4s": {"electrons_per_atom": 1.4, "centre_eV": -5.72, "lower_mark_eV": -9.2, "upper_mark_eV": -1.3}, "Ga 4p": {"electrons_per_atom": 2.5, "centre_eV": -3.29, "lower_mark_eV": -7.7, "upper_mark_eV": -0.6}}, "states_at_the_fermi_level_per_eV_per_atom": 0.38, "mean_states_per_eV_per_atom_in_ranges_from_the_fermi_level": {"−1.5 to 0 eV": 0.36, "−0.3 to 0 eV": 0.37, "0 to 0.3 eV": 0.36, "0 to 1.5 eV": 0.36}, "shares_at_the_fermi_level_percent": {"Ga 4p": 55, "Ga 4s": 15, "In 5s": 7, "In 5p": 6, "the rest": 17}, "states_at_the_fermi_level_per_eV_per_atom_of_its_element": {"In 5s": 0.2, "In 5p": 0.19, "Ga 4s": 0.11, "Ga 4p": 0.42}}, "structure": {"cell": {"a": 9.845, "b": 6.156, "c": 5.133}, "sites": [["Mg", "2a", 0, 0, 0], ["Mg", "2e", 0.25, 0, 0.3663], ["Mg", "2f", 0.25, 0.5, 0.3688], ["In", "2b", 0, 0.5, 0], ["Ga", "4h", 0, 0.2375, 0.5], ["Ga", "4k", 0.25, 0.2401, 0.8535]], "relaxed_in": "r²SCAN", "starting_structure": "a calculated one from the Alexandria database"}, "ground_state": {"method": "r²SCAN", "program": "our DFT code", "energy_above_hull_meV_per_atom": 103, "magnetic_order": "none"}, "notes_on_the_results": {"notes": ["Within 1.5 eV of the Fermi level the density of states, per eV and atom and averaged over about 0.1 eV, is highest (0.39) at the upper end of that range. Within 1.5 eV of the Fermi level it is lowest (0.33) at the lower end of that range."]}, "run_times": {"this_property": ["Our DFT code, r²SCAN single point with density of states (16 atoms, 168 k-points, 1,001-point k-mesh for the density of states): 63 s on 16 vCPUs (Intel Xeon)."]}}